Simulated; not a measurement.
{"formula": "Sr2Pd4Ga3Bi", "space_group": "P-4m2", "property": "relaxed structure and formation energy", "method": {"name": "r²SCAN", "program": "our DFT code", "known_error": "On alloys and other crystals with few anions or none in our tests, it missed measured formation enthalpies by 0.05 eV per atom and volumes by 1.5% on average. Its competing phases and elements may have used any of our builds. Put on one zero, their energies agreed within 0.13 meV per atom in nine of ten, but about one magnetic run in fifty ended in another state."}, "notes": ["A learned potential took the relaxation's first steps, and DFT finished it. No distortion of lower symmetry was looked for, except any that an order of spins or orbitals brings, so the crystal may be unstable against one.", "The values with spin–orbit coupling rest on a further run, with no atom moved. All the others leave it out. In our tests on six compounds, our DFT code and VASP differed by 0.01 eV per atom on average in the coupling's effect on the formation energy.", "The hull is built from a list of measured and predicted phases of these elements, in the same method. Most of those were relaxed by a learned potential and then loosely by DFT, which in a few left the potential's cell as it was.", "In our tests the cohesive energies of 22 transition metals missed by 0.4 eV per atom on average, and a compound carries its elements' errors in proportion.", "Without spin–orbit coupling, which lowers free atoms of Tl, Pb, Bi and Po, the cohesive energy is too high.", "The states at the Fermi level are averaged over about 0.1 eV.", "A label such as Pd1 counts that element's sites, in the structure's order.", "Our list of phases has no other structure of this formula, so none was compared."], "structure": {"cell": {"a": 4.511, "c": 10.451}, "sites": [["Sr", "2g", 0, 0.5, 0.2376], ["Pd", "1a", 0, 0, 0], ["Pd", "1b", 0.5, 0.5, 0], ["Pd", "2g", 0, 0.5, 0.649], ["Ga", "1c", 0.5, 0.5, 0.5], ["Ga", "2g", 0, 0.5, 0.8885], ["Bi", "1d", 0, 0, 0.5]], "relaxed_in": "r²SCAN", "before_relaxation": {"source": "a calculated one from the Alexandria database", "space_group": "P-4m2", "cell": {"a": 4.575, "c": 10.445}, "sites": [["Sr", "2g", 0, 0.5, 0.237], ["Pd", "1a", 0, 0, 0], ["Pd", "1b", 0.5, 0.5, 0], ["Pd", "2g", 0, 0.5, 0.6479], ["Ga", "1c", 0.5, 0.5, 0.5], ["Ga", "2g", 0, 0.5, 0.8888], ["Bi", "1d", 0, 0, 0.5]]}}, "values": {"formation_energy_eV_per_atom": -0.701, "energy_above_hull_meV_per_atom": 125, "cohesive_energy_eV_per_atom": 3.78, "band_gap_eV": 0.0, "states_at_fermi_level_per_eV_per_atom": 0.41, "unenhanced_sommerfeld_coefficient_mJ_per_K2_per_mol_of_atoms": 0.96, "density_g_per_cm3": 7.96, "volume_Å3_per_atom": 21.27, "magnetic_order": "none", "formation_energy_with_spin_orbit_eV_per_atom": -0.689, "band_gap_with_spin_orbit_eV": 0.0, "states_at_fermi_level_with_spin_orbit_per_eV_per_atom": 0.41, "dimensions_of_bonding": 3, "is_polar": false, "nearest_neighbours_Å": {"Pd–Ga": 2.5, "Pd–Bi": 2.74, "Sr–Pd": 3.35}, "neighbours": {"Sr": "8 Pd (4 at 3.35 and 4 at 3.40 Å), 7 Ga (4 at 3.45, 2 at 3.55 and 1 at 3.65 Å) and 2 Bi at 3.55 Å", "Pd1 and Pd2": "4 Ga at 2.54 Å, 4 Pd at 3.19 Å and 4 Sr at 3.35 Å", "Pd3": "3 Ga (1 at 2.50 and 2 at 2.74 Å), 2 Bi at 2.74 Å and 4 Sr at 3.40 Å", "Ga1": "4 Pd at 2.74 Å, 4 Bi at 3.19 Å and 4 Sr at 3.55 Å [distorted cuboctahedron]", "Ga2": "5 Pd (1 at 2.50 and 4 at 2.54 Å) and 4 Sr at 3.45 Å", "Bi": "4 Pd at 2.74 Å, 4 Ga at 3.19 Å and 4 Sr at 3.55 Å [distorted cuboctahedron]"}, "shortest_distances_of_other_pairs_Å": {"Ga–Ga": 3.95}, "lowest_mixture_of_other_formulas": [{"formula": "SrPd6Ga4", "space_group": "P-6m2", "share_of_atoms": 0.367, "formation_energy_eV_per_atom": -0.743, "structure_is_from": "Alexandria"}, {"formula": "Sr4Bi3", "space_group": "Pbam", "share_of_atoms": 0.233, "formation_energy_eV_per_atom": -1.114, "structure_is_by_analogy": true}, {"formula": "PdGa", "space_group": "P2_13", "share_of_atoms": 0.2, "formation_energy_eV_per_atom": -0.656, "structure_is_from": "the Materials Project"}, {"formula": "SrPd3Ga2", "space_group": "P6/mmm", "share_of_atoms": 0.2, "formation_energy_eV_per_atom": -0.812, "structure_is_from": "OQMD"}], "energy_above_that_mixture_meV_per_atom": 125}, "notes_on_the_results": {"notes": ["The formation energy is relative to fcc Sr (ferromagnetic in r²SCAN, unlike the real metal; the moments lower that metal by about 8 meV per Sr atom), fcc Pd (ferromagnetic in r²SCAN, unlike the real metal; the moments lower that metal by about 10 meV per Pd atom), α-Ga and rhombohedral Bi.", "The Sr₄Bi₃ in the mixture lies 25 meV per atom below a measured form, which is in space group I-43d (COD 4344124).", "No lower state came from starting with parallel or opposed spins."]}, "run_times": {"relaxation_and_ground_state": ["The learned potential PET-MAD, first guess at the structure, which DFT may not use (10 atoms): 17 s on 4 vCPUs (AMD EPYC).", "Our DFT code, r²SCAN single point, 11 runs: from 11 s (10 atoms, 144 k-points, light settings) to 65 s (10 atoms, 144 k-points, spin-polarised, light settings) on 4 vCPUs, summing to 5.9 min.", "Our DFT code, r²SCAN single point (20 atoms, 72 k-points, spin-polarised, light settings): 21 s on 16 vCPUs (AMD EPYC).", "Our DFT code, r²SCAN relaxation, 2 runs (10 atoms): 13 s (192 k-points, 5 steps) and 29 s (432 k-points, 4 steps) on 16 vCPUs.", "Our DFT code, r²SCAN single point with band energies (10 atoms, 216 k-points, bands at 121 k-points): 14 s on 16 vCPUs (AMD EPYC).", "Our DFT code, r²SCAN single point with density of states (10 atoms, 147 k-points, 1,176-point k-mesh for the density of states): 16 s on 16 vCPUs (AMD EPYC).", "Our DFT code, r²SCAN+SOC single point with density of states (10 atoms, 147 k-points, 1,176-point k-mesh for the density of states): 42 s on 16 vCPUs (AMD EPYC).", "Together these used 61 vCPU-minutes."]}}